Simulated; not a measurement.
{"formula": "BaSr4Mg", "space_group": "P4/mmm", "property": "optical response and colour of a metal", "method": {"name": "r²SCAN", "program": "dft", "known_error": "In our tests on 21 metals, its reflectance near 633 nm missed the measured one by 4 percentage points in the median, but by 19 to 28 in copper, TiN and AuAl₂, and in an earlier test by 38 in VN."}, "notes": ["The spectrum is that of independent particles, without local fields or spin–orbit coupling. The free electrons' damping isn't calculated, but taken as 0.1 eV. The transitions between bands are smeared by 0.1 eV, and their lifetimes, which would smooth peaks and dips, are left out.", "A reflectance is a flat surface's at normal incidence, and the colour is that of its mirror reflection in daylight. They and ε are means over polarisations. The film is free-standing and has that mean ε, and the sunlight is AM1.5G. The sphere is far smaller than the wavelength, and a value for a range is a mean over photon energy. The dip is the lowest clear local minimum from 390 to 750 nm, and its place is only rough.", "These are the figures of the magnetic order that is given, and can change much with that order. The plasma energy and colour can be far off if the moments are false.", "The lowest plasmon is taken as the first energy at which ε₁ rises through zero with an ε₂ under 2, or under 5 if that zero is sharp. The strongest peak of energy loss can lie far higher."], "caution": "The crystal's structure or ground state is in some doubt; see the notes after the results.", "structure": {"cell": {"a": 4.242, "c": 17.304}, "sites": [["Ba", "1a", 0, 0, 0], ["Sr", "2g", 0, 0, 0.3809], ["Sr", "2h", 0.5, 0.5, 0.195], ["Mg", "1d", 0.5, 0.5, 0.5]], "relaxed_in": "r²SCAN", "starting_structure": "a calculated one from the Alexandria database"}, "values": {"unscreened_plasma_energy_of_free_electrons_eV": 2.7, "least_unscreened_plasma_energy_over_polarisations_eV": 1.67, "polarisation_of_plasmon_and_onset": "across c", "lowest_plasmon_eV": 5.53, "interband_onset_eV": null, "reflectance_percent": {"450 nm": 50, "550 nm": 59, "633 nm": 64, "650 nm": 63}, "permittivity_at_633_nm": {"ε1": -7.1, "ε2": 7.3}, "dip_in_reflectance": {"wavelength_nm": 480, "reflectance_percent": 45}, "interband_ε2": {"0.5 eV": 45, "0.75 eV": 27, "1 eV": 22, "1.25 eV": 18, "1.5 eV": 13, "2 eV": 6.6, "3 eV": 3.7, "5 eV": 1.6}, "plasmonic_quality_−ε1/ε2_at_633_nm": 0.97, "colour_CIELAB": {"L*": 81, "a*": 3, "b*": 10, "C*": 10}, "sunlight_absorbed_by_an_opaque_piece_percent": 40, "daylight_through_a_10_nm_film_percent": 56, "width_of_hyperbolic_range_eV": 0.0, "absorption_of_a_small_sphere_in_water_um2_per_um3": {"400 to 700 nm": 52, "700 to 1350 nm": 8.8}, "mean_interband_ε2_from_800_to_2500_nm": 23}, "ground_state": {"method": "r²SCAN", "program": "dft", "energy_above_hull_meV_per_atom": 21, "magnetic_order": "ferrimagnetic", "kind_of_order_is_decided_in_this_method": false}, "notes_on_the_results": {"notes": ["The free electrons' plasma energy is 2.70 eV (3.1 across c and 1.7 along c). The plasmon is given for light polarised across c, where the crystal conducts best. With the transitions between bands, the lowest plasmon lies at 5.53 eV, where that polarisation's ε₁ rises through zero and ε₂, with the free electrons' part, is 1.4. By axis, the lowest plasmons are: 5.53 eV across c and 4.70 eV (a zero at 0.18 eV is too damped) along c.", "Up to 8 eV, the mean ε₂ of the transitions between bands has a local peak of 1.8 at 5.8 eV. For light polarised across c, the ε₂ of the transitions between bands is already over 1 at 0.3 eV, the lowest energy that is looked at, so no onset is given. A clear window, in which it stays under 1 just above the plasmon, is looked for only where the plasmon lies under 5 eV.", "Between 0.5 and 5 eV, a small sphere of it in water absorbs with its most prominent peak at 3.64 eV, where its cross-section for each volume is 127 μm² per μm³ and ε is −2.3 + 2.0i for the polarisation that absorbs most. The sphere's plasmon needs ε₁ near −3.5 and a small ε₂.", "From 0.3 eV, the lowest energy that is looked at, to 0.62 eV, ε₁ is negative for one polarisation and positive for another, and that is the widest of several such stretches. But to count as hyperbolic it has to be larger in size than ε₂ in both, and no such range is 0.05 eV wide. Within that stretch it comes nearest at 0.31 eV, where ε is −73 + 95i across c and 21 + 64i along c.", "The remaining notes are on the crystal's structure and ground state.", "DFT often gives a metal weak moments that the real one lacks, so this one's may not be real."]}, "run_times": {"this_property": ["r²SCAN single point with independent-particle optics (6 atoms, 256 k-points, 128-point k-mesh for the optics, 137 bands, k·p interpolation between the k-points, spin-polarised): 58 s on 16 vCPUs (AMD EPYC)."]}}